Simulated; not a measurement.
{"formula": "Ca2HfVO6", "space_group": "P2_1/c", "property": "orbital make-up of the electronic states", "method": {"name": "r²SCAN+U (U = 1 eV on V), with Löwdin's projections of the states", "program": "our DFT code", "known_error": "In our tests on eleven compounds of Cr to Ni, VASP's U, which acts on other orbitals than our DFT code's, gave the d states 1 to 9 points more of the valence edge, in one made the lowest empty state another band's, and moved the d states' centre up by up to 0.4 eV and the anion's p down by up to 0.6 in the five where those were compared, while another choice of orbitals often changes a share by 10 to 60% of itself."}, "notes": ["Our DFT code projects the states on free atoms' orbitals, made orthogonal by Löwdin's method, and our own script averages over energy, so counts and shares are approximate.", "A shell's centre is the mean energy of the middle 80% of its filled states, over all its element's atoms, and its marks are the means around their 10% and 90% points. Its count includes its share of the bonds, so a formally empty shell has one too.", "What a shell has below the lowest energy that is counted, as in the 2s bands of N, O and F, is left out, so its count can be short.", "Energies are from the valence-band top, and states are counted down to −12 eV. A shell may have gaps between its marks, so its centre is a mean and needn't be a level. Weight in a distant band can pull a mark far out, and the centre too.", "The U lowers the filled states of the shell that it acts on and raises the empty ones, so these figures depend on its size.", "The shares of the highest filled and the lowest empty state are means over any states that are degenerate with them. Those within 0.3 eV can differ, since a flatter band nearby can outweigh that state.", "The rest of the states lies in shells that aren't named, such as most elements' outer s, or in no orbital, as between the atoms. Most metals' empty p shells aren't projected on, so their neighbours' counts and shares take in part of that weight.", "The empty d shell of Ca is projected on for the shares, and not for the counts.", "The d shell of Ca is wide enough to take in part of the neighbours' states, so its weight in the filled states can be too high.", "These states are calculated without spin–orbit coupling, which would split Hf 5d.", "The remaining notes are on the crystal's structure and ground state.", "r²SCAN+U can choose the wrong magnetic order, or give one to a crystal that really has none.", "A U can give moments to a compound with one d electron that really has none, as it does the metal SrVO₃, and VO₂, whose ions really pair."], "caution": "The crystal's structure or ground state is in some doubt; see the notes after the results.", "structure": {"cell": {"a": 5.431, "b": 5.534, "c": 9.508, "beta": 124.76}, "sites": [["Ca", "4e", 0.259, 0.0457, 0.7494], ["Hf", "2a", 0, 0, 0], ["V", "2d", 0.5, 0, 0.5], ["O", "4e", 0.1696, 0.0268, 0.2559], ["O", "4e", 0.2568, 0.6996, 0.0469], ["O", "4e", 0.354, 0.2185, 0.0441]], "relaxed_in": "r²SCAN+U (U = 1 eV on V)", "starting_structure": "a calculated one from the Alexandria database"}, "values": {"filled_shells": {"Hf 5d": {"electrons_per_atom": 1.8, "centre_eV": -4.43, "lower_mark_eV": -5.6, "upper_mark_eV": -2.6}, "V 3d": {"electrons_per_atom": 2.9, "centre_eV": -3.67, "lower_mark_eV": -5.5, "upper_mark_eV": -0.1}, "O 2p": {"electrons_per_atom": 5.1, "centre_eV": -3.44, "lower_mark_eV": -5.3, "upper_mark_eV": -1.9}}, "shares_within_0.3_eV_of_the_valence_band_top_percent": {"V 3d": 66, "O 2p": 28, "Hf 5d": 2, "Ca 3d": 2, "the rest": 2}, "shares_within_0.3_eV_of_the_conduction_band_bottom_percent": {"V 3d": 79, "O 2p": 11, "Hf 5d": 7, "Ca 3d": 2, "the rest": 1}, "shares_of_the_highest_filled_state_percent": {"V 3d": 65, "O 2p": 30, "Ca 3d": 2, "the rest": 3}, "shares_of_the_lowest_empty_state_percent": {"V 3d": 79, "Hf 5d": 12, "O 2p": 7, "Ca 3d": 1, "the rest": 1}, "other_spins_edge_below_the_valence_band_top_eV": 1.59, "other_spins_edge_above_the_conduction_band_bottom_eV": 0.7, "top_and_bottom_have_opposite_spins": false}, "ground_state": {"method": "r²SCAN+U", "program": "our DFT code", "energy_above_hull_meV_per_atom": 26, "magnetic_order": "ferromagnetic"}, "notes_on_the_results": {"notes": ["The remaining notes are on the crystal's structure and ground state.", "The electrons with a U may settle in several states, and this is the lowest that a search found in this cell."]}, "run_times": {"this_property": ["Our DFT code, r²SCAN+U single point with density of states, 2 runs (20 atoms, 144 k-points, 700-point k-mesh for the density of states, spin-polarised): 1.7 to 1.9 min each on 16 vCPUs (AMD EPYC).", "Of these, the runs added for the analysis of the shells (methods run: r²SCAN+U) used 27 vCPU-minutes.", "Of these, the runs added for the analysis of the band edges (methods run: r²SCAN+U) used 31 vCPU-minutes.", "A calculation may also rest on runs that weren't added for it."]}}